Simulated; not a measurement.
{"formula": "VPd4Al", "space_group": "P4/mmm", "property": "optical response and colour of a metal", "method": {"name": "r²SCAN", "program": "dft", "known_error": "In our tests on 21 metals, its reflectance near 633 nm missed the measured one by 4 percentage points in the median, but by 19 to 28 in copper, TiN and AuAl₂, and in an earlier test by 38 in VN."}, "notes": ["The spectrum is that of independent particles, without local fields or spin–orbit coupling. The free electrons' damping isn't calculated, but taken as 0.1 eV. The transitions between bands are smeared by 0.1 eV, and their lifetimes, which would smooth peaks and dips, are left out.", "A reflectance is a flat surface's at normal incidence, and the colour is that of its mirror reflection in daylight. They and ε are means over polarisations. The film is free-standing and has that mean ε, and the sunlight is AM1.5G. The sphere is far smaller than the wavelength, and a value for a range is a mean over photon energy.", "These are the figures of the magnetic order that is given, and can change much with that order. The plasma energy and colour can be far off if the moments are false. Its magnetic order, with its orbitals, has less symmetry than the structure, and so adds to any difference between polarisations. Domains, or warmth, would average that part out.", "The lowest plasmon is taken as the first energy at which ε₁ rises through zero with an ε₂ under 2, or under 5 if that zero is sharp.", "The remaining notes are on the crystal's structure and ground state.", "r²SCAN can give a metal moments that are too large, or that the real one lacks, and can choose the wrong order."], "caution": "The crystal's structure or ground state is in some doubt; see the notes after the results.", "values": {"unscreened_plasma_energy_of_free_electrons_eV": 4.46, "polarisation_of_plasmon_and_onset": "across c", "lowest_plasmon_eV": null, "interband_onset_eV": null, "reflectance_percent": {"450 nm": 56, "550 nm": 61, "633 nm": 64, "650 nm": 65}, "permittivity_at_633_nm": {"ε1": -10, "ε2": 19}, "interband_ε2": {"0.5 eV": 102, "0.75 eV": 62, "1 eV": 47, "1.25 eV": 36, "1.5 eV": 29, "2 eV": 18, "3 eV": 13, "5 eV": 5.6}, "plasmonic_quality_−ε1/ε2_at_633_nm": 0.53, "colour_CIELAB": {"L*": 82, "a*": 1, "b*": 4, "C*": 4}, "sunlight_absorbed_by_an_opaque_piece_percent": 33, "daylight_through_a_10_nm_film_percent": 24, "width_of_hyperbolic_range_eV": null, "absorption_of_a_small_sphere_in_water_um2_per_um3": {"400 to 700 nm": 17, "700 to 1350 nm": 4.1}, "mean_interband_ε2_from_800_to_2500_nm": 51}, "structure": {"cell": {"a": 2.822, "c": 10.916}, "sites": [["V", "1a", 0, 0, 0], ["Pd", "2g", 0, 0, 0.3521], ["Pd", "2h", 0.5, 0.5, 0.1633], ["Al", "1d", 0.5, 0.5, 0.5]], "relaxed_in": "r²SCAN", "starting_structure": "a calculated one from the Alexandria database"}, "ground_state": {"method": "r²SCAN", "program": "dft", "energy_above_hull_meV_per_atom": 47, "magnetic_order": "antiferromagnetic"}, "notes_on_the_results": {"notes": ["The free electrons' plasma energy is 4.46 eV (4.9 across c and 3.3 along c). The plasmon is given for light polarised across c, where the crystal conducts best. That polarisation's ε₁ first rises through zero at 8.25 eV, but with an ε₂ of 2.7 that is too damped to count as a plasmon. With such a loss a zero counts only if its width is under a fifth of its energy, and this one's width is 7.10 eV. That polarisation has no plasmon up to 24 eV.", "For light polarised across c, the ε₂ of the transitions between bands is already over 1 at 0.3 eV, the lowest energy that is looked at, so no onset is given.", "At 633 nm, by axis, ε is −5.4 + 19i across c and −19 + 19i along c. Depending on the polarisation, the reflectance runs from 56 to 75%, a contrast of 19 points.", "The absorption of a small sphere of it in water has no strong, clear peak between 0.5 and 5 eV, but rises to 91 μm² per μm³ by 5 eV. The sphere's plasmon needs ε₁ near −3.5 and a small ε₂.", "Between 0.3 and 8 eV, ε₁ has opposite signs for two polarisations over no range that is 0.05 eV wide, so it isn't hyperbolic.", "The order of its spins splits polarisations that the structure makes alike, so its contrast between polarisations and any hyperbolic range may owe something to that order, and aren't given as values.", "The remaining notes are on the crystal's structure and ground state.", "In its magnetic order, a distortion strains the crystal by up to 0.3%, which is averaged out in the structure that is given."]}, "run_times": {"this_property": ["r²SCAN single point with independent-particle optics (12 atoms, 486 k-points, 194 bands, k·p interpolation between the k-points, spin-polarised): 92 s on 16 vCPUs (AMD EPYC)."]}}